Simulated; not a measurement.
{"series": "The ions of HfCpₙBr, in the gas", "what_changes": "the number of Cp ligands, n", "about": "These values are gathered from the members' own records, and the series may have further members that aren't given here. A pair of members is compared in the methods that have both. The methods disagree on it if two put it in opposite orders, each by more than any stated margin, and it's otherwise too close to tell if one is within that margin. Signs are counted likewise. A percentage is null where the mean size is within the margin. Agreement between methods doesn't show that they're right.", "quantities": [{"quantity": "the vertical ionisation energy, in eV", "methods_and_checks": ["Single points in PySCF, in a triple-zeta basis with diffuse functions (quadruple zeta for CCSD(T)), on ωB97X-D3(BJ) structures, with a shared spin–orbit shift and, unless the value is vertical, zero-point energy. A member may never have been made. The check that follows covers only the members that are marked as within it. On 24 measured vertical ionisation energies of transition metals' compounds (d⁰ and d¹⁰ halides and oxides, metallocenes and two carbonyls), ωB97M-V is off by a mean of 0.22 eV (2.3%), which passes the limit of 5% that was set beforehand, as do its trends."], "members": [{"member": "HfBr", "note": "The spin–orbit shift, which is only rough for a transition metal's ions, is 0.11 eV for this value. In ωB97M-V, HfBr⁺ at the neutral's structure is a mixture of spins (⟨S²⟩ is 0.47, against 0.00 for a pure singlet), and no energy is corrected for that. Its own record has more doubts.", "ωB97M-V": 7.06, "PBE0-D3(BJ)": 6.96, "r²SCAN-D4": 6.86, "B2GP-PLYP-D3(BJ)": 6.99, "CCSD(T)": 7.11}, {"member": "HfCpBr", "note": "The methods disagree on the spin of HfCpBr: the triplet is lower in r²SCAN-D4, by up to 0.04 eV. The relaxed HfCpBr is taken as the singlet in every method. In ωB97M-V, HfCpBr is a mixture of spins (⟨S²⟩ is 0.48, against 0.00 for a pure singlet), and no energy is corrected for that.", "ωB97M-V": 6.75, "PBE0-D3(BJ)": 6.68, "r²SCAN-D4": 6.79, "B2GP-PLYP-D3(BJ)": 6.59, "CCSD(T)": 6.69}, {"member": "HfCp2Br", "ωB97M-V": 5.93, "PBE0-D3(BJ)": 5.95, "r²SCAN-D4": 6.04, "B2GP-PLYP-D3(BJ)": 5.88}], "agreement": {"margin": 0.05, "all methods": {"on_each_member's_sign": {"agree": 3, "disagree": 0}, "on_each_pair's_order": {"agree": 3, "disagree": 0}}, "PBE0-D3(BJ) against ωB97M-V": {"on_each_member's_sign": {"agree": 3, "disagree": 0}, "on_each_pair's_order": {"agree": 3, "disagree": 0}, "mean_difference": -0.05, "mean_absolute_difference_as_percent_of_the_mean_size": 1.0, "mean_absolute_difference_in_changes_between_members_as_percent_of_their_mean_size": 10.6}, "r²SCAN-D4 against ωB97M-V": {"on_each_member's_sign": {"agree": 3, "disagree": 0}, "on_each_pair's_order": {"agree": 3, "disagree": 0}, "mean_difference": -0.0167, "mean_absolute_difference_as_percent_of_the_mean_size": 1.8, "mean_absolute_difference_in_changes_between_members_as_percent_of_their_mean_size": 27.4}, "B2GP-PLYP-D3(BJ) against ωB97M-V": {"on_each_member's_sign": {"agree": 3, "disagree": 0}, "on_each_pair's_order": {"agree": 3, "disagree": 0}, "mean_difference": -0.0933, "mean_absolute_difference_as_percent_of_the_mean_size": 1.4, "mean_absolute_difference_in_changes_between_members_as_percent_of_their_mean_size": 9.7}, "CCSD(T) against ωB97M-V": {"on_each_member's_sign": {"agree": 2, "disagree": 0}, "on_each_pair's_order": {"agree": 1, "disagree": 0}, "mean_difference": -0.005, "mean_absolute_difference_as_percent_of_the_mean_size": 0.8, "mean_absolute_difference_in_changes_between_members_as_percent_of_their_mean_size": 35.5}}}, {"quantity": "the adiabatic ionisation energy, in eV", "methods_and_checks": ["Single points in PySCF, in a triple-zeta basis with diffuse functions (quadruple zeta for CCSD(T)), on ωB97X-D3(BJ) structures, with a shared spin–orbit shift and, unless the value is vertical, zero-point energy. A member may never have been made. Each ion has the lowest form that any start reached. Other isomers weren't searched for, and may lie lower. The check that follows covers only the members that are marked as within it. On 23 measured adiabatic ionisation energies of transition metals' compounds (small oxides, carbonyls, Cp compounds and three monofluorides), ωB97M-V is off by a mean of 0.22 eV (2.9%), which passes the limit of 5% that was set beforehand, as do its trends."], "members": [{"member": "HfBr", "note": "The spin–orbit shift, which is only rough for a transition metal's ions, is 0.12 eV for this value. In the reference determinant of B2GP-PLYP-D3(BJ), HfBr is a mixture of spins (⟨S²⟩ is 0.94, against 0.75 for a pure doublet), which makes B2GP-PLYP-D3(BJ) less sure. Its own record has more doubts.", "ωB97M-V": 6.93, "PBE0-D3(BJ)": 6.84, "r²SCAN-D4": 6.75, "B2GP-PLYP-D3(BJ)": 6.88, "CCSD(T)": 7.01}, {"member": "HfCpBr", "note": "The methods disagree on the spin of HfCpBr: the triplet is lower in r²SCAN-D4, by up to 0.04 eV. The relaxed HfCpBr is taken as the singlet in every method. In ωB97M-V, HfCpBr is a mixture of spins (⟨S²⟩ is 0.48, against 0.00 for a pure singlet), and no energy is corrected for that.", "ωB97M-V": 6.53, "PBE0-D3(BJ)": 6.39, "r²SCAN-D4": 6.4, "B2GP-PLYP-D3(BJ)": 6.41, "CCSD(T)": 6.52}, {"member": "HfCp2Br", "ωB97M-V": 5.9, "PBE0-D3(BJ)": 5.91, "r²SCAN-D4": 6.0, "B2GP-PLYP-D3(BJ)": 5.86}], "agreement": {"margin": 0.05, "all methods": {"on_each_member's_sign": {"agree": 3, "disagree": 0}, "on_each_pair's_order": {"agree": 3, "disagree": 0}}, "PBE0-D3(BJ) against ωB97M-V": {"on_each_member's_sign": {"agree": 3, "disagree": 0}, "on_each_pair's_order": {"agree": 3, "disagree": 0}, "mean_difference": -0.0733, "mean_absolute_difference_as_percent_of_the_mean_size": 1.2, "mean_absolute_difference_in_changes_between_members_as_percent_of_their_mean_size": 14.6}, "r²SCAN-D4 against ωB97M-V": {"on_each_member's_sign": {"agree": 3, "disagree": 0}, "on_each_pair's_order": {"agree": 3, "disagree": 0}, "mean_difference": -0.07, "mean_absolute_difference_as_percent_of_the_mean_size": 2.1, "mean_absolute_difference_in_changes_between_members_as_percent_of_their_mean_size": 27.2}, "B2GP-PLYP-D3(BJ) against ωB97M-V": {"on_each_member's_sign": {"agree": 3, "disagree": 0}, "on_each_pair's_order": {"agree": 3, "disagree": 0}, "mean_difference": -0.07, "mean_absolute_difference_as_percent_of_the_mean_size": 1.1, "mean_absolute_difference_in_changes_between_members_as_percent_of_their_mean_size": 7.8}, "CCSD(T) against ωB97M-V": {"on_each_member's_sign": {"agree": 2, "disagree": 0}, "on_each_pair's_order": {"agree": 1, "disagree": 0}, "mean_difference": 0.035, "mean_absolute_difference_as_percent_of_the_mean_size": 0.7, "mean_absolute_difference_in_changes_between_members_as_percent_of_their_mean_size": 22.5}}}, {"quantity": "the adiabatic electron affinity, in eV", "methods_and_checks": ["Single points in PySCF, in a triple-zeta basis with diffuse functions (quadruple zeta for CCSD(T)), on ωB97X-D3(BJ) structures, with a shared spin–orbit shift and, unless the value is vertical, zero-point energy. A member may never have been made. Each ion has the lowest form that any start reached. Other isomers weren't searched for, and may lie lower. The check that follows covers only the members that are marked as within it. On 36 measured adiabatic electron affinities of transition metals' compounds (mostly oxides and carbonyls, with only two halides), ωB97M-V is off by a mean of 0.20 eV (9.8%), which passes the limit of 12% that was set beforehand, as do its trends."], "members": [{"member": "HfBr", "note": "In the reference determinant of B2GP-PLYP-D3(BJ), HfBr is a mixture of spins (⟨S²⟩ is 0.94, against 0.75 for a pure doublet), which makes B2GP-PLYP-D3(BJ) less sure.", "ωB97M-V": 0.55, "PBE0-D3(BJ)": 0.71, "r²SCAN-D4": 0.79, "B2GP-PLYP-D3(BJ)": 0.58, "CCSD(T)": 0.59}, {"member": "HfCpBr", "note": "The methods disagree on the spin of HfCpBr: the triplet is lower in r²SCAN-D4, by up to 0.04 eV. The relaxed HfCpBr is taken as the singlet in every method. In ωB97M-V, HfCpBr is a mixture of spins (⟨S²⟩ is 0.48, against 0.00 for a pure singlet), and no energy is corrected for that.", "ωB97M-V": 0.66, "PBE0-D3(BJ)": 0.67, "r²SCAN-D4": 0.72, "B2GP-PLYP-D3(BJ)": 0.76, "CCSD(T)": 0.84}, {"member": "HfCp2Br", "ωB97M-V": 0.46, "PBE0-D3(BJ)": 0.47, "r²SCAN-D4": 0.51, "B2GP-PLYP-D3(BJ)": 0.55}], "agreement": {"margin": 0.05, "all methods": {"on_each_member's_sign": {"agree": 3, "disagree": 0}, "on_each_pair's_order": {"agree": 1, "disagree": 1, "too_close_to_tell": 1}}, "PBE0-D3(BJ) against ωB97M-V": {"on_each_member's_sign": {"agree": 3, "disagree": 0}, "on_each_pair's_order": {"agree": 2, "disagree": 0, "too_close_to_tell": 1}, "mean_difference": 0.06, "mean_absolute_difference_as_percent_of_the_mean_size": 10.8, "mean_absolute_difference_in_changes_between_members_as_percent_of_their_mean_size": 75.0}, "r²SCAN-D4 against ωB97M-V": {"on_each_member's_sign": {"agree": 3, "disagree": 0}, "on_each_pair's_order": {"agree": 2, "disagree": 1}, "mean_difference": 0.117, "mean_absolute_difference_as_percent_of_the_mean_size": 21.0, "mean_absolute_difference_in_changes_between_members_as_percent_of_their_mean_size": 95.0}, "B2GP-PLYP-D3(BJ) against ωB97M-V": {"on_each_member's_sign": {"agree": 3, "disagree": 0}, "on_each_pair's_order": {"agree": 2, "disagree": 0, "too_close_to_tell": 1}, "mean_difference": 0.0733, "mean_absolute_difference_as_percent_of_the_mean_size": 13.2, "mean_absolute_difference_in_changes_between_members_as_percent_of_their_mean_size": 35.0}, "CCSD(T) against ωB97M-V": {"on_each_member's_sign": {"agree": 2, "disagree": 0}, "on_each_pair's_order": {"agree": 1, "disagree": 0}, "mean_difference": 0.11, "mean_absolute_difference_as_percent_of_the_mean_size": 18.2, "mean_absolute_difference_in_changes_between_members_as_percent_of_their_mean_size": 127.3}}}, {"quantity": "the peak of the total cross section for ionisation by electrons, in Å²", "methods_and_checks": ["The binary-encounter-Bethe (BEB) model, on PySCF's Hartree–Fock orbitals with its threshold moved to DFT's ionisation energy, or on G₀W₀'s levels from ωB97X-D3(BJ). Both have core potentials beyond Ne. On 1 measured peak cross section of a transition metal's compound, BEB on Hartree–Fock's levels is off by 0.30 Å² (2.0%), but that is too few to judge."], "members": [{"member": "HfBr", "note": "In the reference determinant of B2GP-PLYP-D3(BJ), HfBr is a mixture of spins (⟨S²⟩ is 0.94, against 0.75 for a pure doublet), which makes B2GP-PLYP-D3(BJ) less sure.", "BEB on Hartree–Fock's levels": 10.4, "BEB on G₀W₀'s levels": 11.1}, {"member": "HfCpBr", "note": "The methods disagree on the spin of HfCpBr: the triplet is lower in r²SCAN-D4, by up to 0.04 eV. The relaxed HfCpBr is taken as the singlet in every method. In ωB97M-V, HfCpBr is a mixture of spins (⟨S²⟩ is 0.48, against 0.00 for a pure singlet), and no energy is corrected for that.", "BEB on Hartree–Fock's levels": 19.8, "BEB on G₀W₀'s levels": 22.0}, {"member": "HfCp2Br", "BEB on Hartree–Fock's levels": 30.0, "BEB on G₀W₀'s levels": 34.0}], "agreement": {"BEB on G₀W₀'s levels against BEB on Hartree–Fock's levels": {"on_each_member's_sign": {"agree": 3, "disagree": 0}, "on_each_pair's_order": {"agree": 3, "disagree": 0}, "mean_difference": 2.3, "mean_absolute_difference_as_percent_of_the_mean_size": 11.5, "mean_absolute_difference_in_changes_between_members_as_percent_of_their_mean_size": 16.8}}}, {"quantity": "the mean static electronic polarisability, in Å³", "methods_and_checks": ["ωB97M-V without its VV10 term, in PySCF, with all electrons in x2c-TZVPPall and diffuse functions. The polarisability is the electronic part alone, from the dipole in small static fields. The check that follows covers only the members that are marked as within it. On 16 measured polarisabilities (of hydrides, halides, three metallocenes and OsO4), ωB97M-V is off by a mean of 0.31 Å³ (3.6%), which passes the limit of 6% that was set beforehand, as do its trends."], "members": [{"member": "HfBr", "note": "In the reference determinant of B2GP-PLYP-D3(BJ), HfBr is a mixture of spins (⟨S²⟩ is 0.94, against 0.75 for a pure doublet), which makes B2GP-PLYP-D3(BJ) less sure.", "ωB97M-V": 15.1}, {"member": "HfCpBr", "note": "The methods disagree on the spin of HfCpBr: the triplet is lower in r²SCAN-D4, by up to 0.04 eV. The relaxed HfCpBr is taken as the singlet in every method. In ωB97M-V, HfCpBr is a mixture of spins (⟨S²⟩ is 0.48, against 0.00 for a pure singlet), and no energy is corrected for that.", "ωB97M-V": 18.6}, {"member": "HfCp2Br", "ωB97M-V": 23.8}]}]}